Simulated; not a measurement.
{"formula": "BaSb2F12", "space_group": "P-1", "property": "lattice thermal conductivity", "of": {"temperature_K": 300}, "method": {"name": "the phonons' Boltzmann equation with three-phonon, four-phonon and isotope scattering, and wave-like tunnelling between branches, on forces from r²SCAN+rVV10", "program": "The DFT code, phono3py 4.13 and FourPhonon 1.3, with our own scripts for the force constants", "known_error": "In our test of r²SCAN+rVV10 near 300 K on 14 crystals of layers or chains, and none of molecules, it was typically a factor of 1.4 from the measured value, and mostly too high."}, "notes": ["The crystal is taken as perfectly ordered, and any mixing of its elements on one kind of site, as in a solid solution, would usually lower the conductivity, and greatly if their masses differ widely.", "The conductivity is a mean over directions, for the perfect lattice as it is at 0 K, whether or not that survives to this temperature.", "The force constants were fitted to the forces in 142 randomly displaced supercells, with Born charges found by perturbation theory with r²SCAN.", "The strongest bonds set the cubic forces' share, which says little of a loosely held atom.", "The carriers' medians are weighted by the heat that each mode carries, and that of the free path needn't be the product of the other two. These medians follow whichever modes still carry the heat, so more scattering can raise them.", "Branches are counted from the lowest at each wavevector.", "The phonons' mesh has 605 wavevectors, and a listed mode's share of the heat is that of all its equivalent wavevectors together. The modes nearest Γ also stand for the longer waves that the mesh misses, so their shares, and those of the lowest frequencies, depend on the mesh. The four-phonon rates are sampled at random, so the lifetime and share of a mode that is scattered mostly that way can be far off.", "Tunnelling between branches is in the conductivity, and is left out of the shares of the heat and of the medians.", "The grains' walls are taken to scatter every phonon.", "An element's sites are numbered in the order in which the structure lists them.", "Wavevectors q are in the reciprocal axes of the conventional cell.", "The values leave out spin–orbit coupling.", "The remaining notes are on the crystal's structure and ground state.", "The gap of a halide in r²SCAN+rVV10 is typically 25 to 35% too narrow, by our tests."], "caution": "Some of these results are doubtful; see the notes after them.", "values": {"conductivity_W_per_m_K": 1.1, "conductivity_by_axis_W_per_m_K": {"a": null, "b": null, "c": null}, "principal_conductivities_W_per_m_K": [null, null, 1.2], "isotopically_pure_conductivity_W_per_m_K": 1.1, "conductivity_in_100_nm_grains_W_per_m_K": 0.97, "frequency_below_which_heat_is_carried_in_100_nm_grains_cm-1": {"50%": 47, "90%": 275}, "percent_of_heat_by_the_lowest_three_branches_in_100_nm_grains": 66, "lattice_thermal_diffusivity_mm2_per_s": 0.44, "isochoric_heat_capacity_MJ_per_m3_K": 2.44, "heat_carriers": {"median_free_path_nm": 5.7, "median_speed_km_per_s": 1.6, "median_lifetime_ps": 3.4, "percent_of_heat_capacity_that_carries_half_the_heat": 1.8}, "frequency_below_which_heat_is_carried_cm-1": {"50%": 44, "90%": 266}, "percent_of_heat_by_frequency_cm-1": {"0 to 50": 57, "50 to 100": 25, "100 to 150": 4, "150 to 200": 1, "200 to 250": 1, "250 to 300": 4, "300 to 350": 2, "over 350": 5}, "percent_of_heat_by_branch": {"1": 23, "2": 23, "3": 23, "4": 6, "5": 4, "6": 2, "7 to 45": 20}, "modes_that_carry_the_most_heat": [{"branch": 3, "at": "q = (1/11, 0, 0)", "equivalent_wavevectors": 2, "frequency_cm-1": 21, "speed_km_per_s": 3.4, "lifetime_ps": 14, "percent_of_heat": 2.0}, {"branch": 3, "at": "q = (0, 0, 1/5)", "equivalent_wavevectors": 2, "frequency_cm-1": 24, "speed_km_per_s": 3.0, "lifetime_ps": 12, "percent_of_heat": 1.7}, {"branch": 3, "at": "q = (0, 1/11, 0)", "equivalent_wavevectors": 2, "frequency_cm-1": 21, "speed_km_per_s": 3.3, "lifetime_ps": 12, "percent_of_heat": 1.6}, {"branch": 1, "at": "q = (0, 0, 1/5)", "equivalent_wavevectors": 2, "frequency_cm-1": 13, "speed_km_per_s": 2.1, "lifetime_ps": 20, "percent_of_heat": 1.4}, {"branch": 1, "at": "q = (1/11, 0, 0)", "equivalent_wavevectors": 2, "frequency_cm-1": 12, "speed_km_per_s": 1.9, "lifetime_ps": 29, "percent_of_heat": 1.3}, {"branch": 2, "at": "q = (1/11, 0, 0)", "equivalent_wavevectors": 2, "frequency_cm-1": 12, "speed_km_per_s": 2.1, "lifetime_ps": 19, "percent_of_heat": 1.1}, {"branch": 2, "at": "q = (0, 1/11, 0)", "equivalent_wavevectors": 2, "frequency_cm-1": 13, "speed_km_per_s": 2.0, "lifetime_ps": 20, "percent_of_heat": 1.0}, {"branch": 1, "at": "q = (0, 1/11, 0)", "equivalent_wavevectors": 2, "frequency_cm-1": 12, "speed_km_per_s": 2.1, "lifetime_ps": 17, "percent_of_heat": 1.0}], "heat_capacity_weighted_anharmonic_linewidth_percent_of_frequency": 3.7, "cubic_forces_at_classical_thermal_displacements_percent_of_harmonic": 17, "four_phonon_percent_of_heat_carrying_phonons_scattering": 16, "tunnelling_percent_of_conductivity": 20}, "structure": {"cell": {"a": 4.916, "b": 4.924, "c": 8.864, "alpha": 101.96, "beta": 91.98, "gamma": 96.94}, "sites": [["Ba", "1a", 0, 0, 0], ["Sb", "2i", 0.4023, 0.3105, 0.7181], ["F", "2i", 0.1253, 0.4637, 0.8501], ["F", "2i", 0.1724, 0.9657, 0.7027], ["F", "2i", 0.2405, 0.4017, 0.547], ["F", "2i", 0.3116, 0.8524, 0.3812], ["F", "2i", 0.3781, 0.336, 0.2176], ["F", "2i", 0.4593, 0.7797, 0.092]], "relaxed_in": "r²SCAN+rVV10", "starting_structure": "a calculated one from the Materials Project"}, "ground_state": {"method": "r²SCAN+rVV10", "program": "dft", "energy_above_hull_meV_per_atom": 0, "magnetic_order": "none"}, "notes_on_the_results": {"notes": ["The direction of the lowest principal value lies 7° from the normal to a and b.", "The lowest value by direction isn't settled, since much of it is tunnelling between modes, which this method overestimates across weakly bound layers or chains. So only the highest counts as a value.", "The conductivity would be 27% higher without four-phonon scattering, and 1% higher in the relaxation-time approximation.", "Our own correction for the longest sound waves, which phono3py's mesh samples poorly, gives 8% of the conductivity.", "Tunnelling isn't calculated again for the mean values without four-phonon scattering, with one isotope of each element and in grains, but is held at 0.21 W/(m K).", "By the fitted force constants, the lowest optical mode at Γ is 62 cm⁻¹, with 52% of its kinetic energy on Sb and 48% on F (11% on F5); and the lowest mode of the waves that double the cell, at q = (0, 0, 1/2), is 26 cm⁻¹, moving the atoms mostly along a, with 36% of its kinetic energy on F, 34% on Sb and 30% on Ba. Under 40 cm⁻¹ the fit can be off by tens of cm⁻¹, and can hide a weak instability.", "A separate calculation of its harmonic spectrum, by frozen waves, found no imaginary mode at its own wavevectors.", "The remaining notes are on the crystal's structure and ground state.", "The crystal's relaxation began in space group P1 with 15 atoms in the primitive cell, and ended within 0.03 Å of the higher symmetry of space group P-1."]}, "run_times": {"this_property": ["Drawing of randomly displaced supercells: 3 s on 4 vCPUs (Intel Xeon).", "r²SCAN+rVV10 single point, 138 runs: from 6 s (75 atoms, 4 k-points) to 24 s (75 atoms, 2×2×2 k-mesh) on 16 vCPUs (AMD EPYC), summing to 26 min.", "r²SCAN+rVV10 single point, 8 runs (45 atoms, 6 k-points): 10 to 18 s each on 4 vCPUs (AMD EPYC), summing to 1.9 min.", "r²SCAN DFPT permittivity and Born charges with their ground state (15 atoms, 48 k-points, further k-points of its own for the field's response): 10 s on 16 vCPUs (AMD EPYC).", "phono3py and FourPhonon, phonon Boltzmann transport with three-phonon scattering and randomly sampled four-phonon processes, after a fit of force constants to given forces (15 atoms, 605 three-phonon q-points): 8.7 min on 16 vCPUs (AMD EPYC).", "Together these used 9.5 vCPU-hours."]}}